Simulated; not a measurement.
{"step": "N2O* → NO* + N*", "covered_by": "(MeCp)*, 3 in the cell, or 1.9 a nm²", "abbreviations": {"MeCp": "methylcyclopentadienyl, C6H7"}, "face": "Rh(111)", "about": "Part of a network of reactions for the thermal atomic layer deposition of Rh on itself. The slab was cut from the crystal at rev-vdW-DF2's lattice (a = 3.811 Å), and is 6.6 Å thick, with its lowest 50% of atoms held. In rev-vdW-DF2's tests of this slab with Cl, CO and an adatom, a finer k-mesh than the energies' moved an energy of adsorption by up to 0.01 eV (0.6%), a wider cell (where the site was the same) by 0.04 eV (2.1%), and more held layers by 0.06 eV (3.0%), where the percentages are of those energies' mean size. The clean slab has no moment in rev-vdW-DF2, but r²SCAN+rVV10 has a magnetic state that is 3 meV an atom lower, which isn't used.", "method": "Plane-wave PAW DFT in our DFT code. rev-vdW-DF2 made the structures and vibrations, from starts that learned potentials proposed, and r²SCAN+rVV10, optB88-vdW and RPBE are single points on those structures. optB88-vdW is close kin to rev-vdW-DF2, so their agreement shows little. RPBE has no dispersion, so it binds large fragments too weakly, to the slab and to each other. A star marks what is adsorbed. Energies are electronic, with no zero-point energy unless they say so. PET-MAD ran with D3 dispersion. The slab is Rh100, with its lowest 50 atoms held, in a cell of 1.57 nm² by 25 Å, with a dipole correction. Its k-mesh is 2×2 shifted for structures and 3×3 for energies, which are extrapolated from a Gaussian smearing of 0.2 eV. Each energy had a search for lower electronic states. rev-vdW-DF2's also tested for a magnet, and the other methods have spin only where it found one. In a bond or a structure the slab's atoms are marked (s) and the layer's (l), and z is from the slab's highest atom under the layer alone. Atoms count as bonded within 1.22 times the sum of their covalent radii plus 0.1 Å, and hollows of different stacking aren't told apart. Wavenumbers are with the slab held still, so by the reduced mass the stretch of a bond to one of its atoms is too low, by up to about half where that atom is much the lighter. The layer is held still too, so the stretch of a heavy atom's bond to one of its light atoms can be several times too low. The layer's copies are spectators, and whatever the equation names is added to them. Every structure has that same count, which stay whole on the slab but are arranged anew, and its energy is taken against the layer alone, as its own search arranged it, which needn't be the lowest way. What is added can squeeze the spectators into the rest of a small cell, which can cost more than on a wide face at this coverage. Only a metal atom that is added, bare or in a complex, may bond to spectators, and not if one of its ligands is their like. Any other bond to one counts as another species, and so as another step. Whether such a layer would form, or last at a process's temperature, isn't tested here. Each reactant and product is at its lowest found, in a cell of its own with the whole layer. But N2O* was sought by landing the free molecule, so a lower form may lie behind a barrier. A path may pass through such a form, and the values still count from the given one.", "the_layer_alone_in_rev-vdW-DF2": {"copies_by_their_bonds": {"C to 1 Rh (×5)": 3}}, "search": "The learned potential PET-MAD began 18 scans and 40 guesses with the bonds half made, tried tops in 64 further arrangements of the spectators, and refined the lowest. DFT tried 3 of its lowest paths, and a lower one may exist. Moves between sites, of the spectators too, are taken to be faster than the step.", "known_errors": ["Against 15 barriers of small molecules on Ru, Rh, Ir and NiAl, derived from measurements (three are those of functionals that match molecular beams, one of them RPBE), the mean absolute error was 0.41 eV (46% of the mean size) in rev-vdW-DF2, 0.50 (55%) in r²SCAN+rVV10, 0.35 (39%) in optB88-vdW and 0.16 (18%) in RPBE. On average rev-vdW-DF2 put the 7 from the gas 0.56 eV (77%) too low, the 5 splittings on the surface 0.29 eV (31%) too low and the 3 recombinations 0.28 eV (22%) too high. In rev-vdW-DF2, 29 differences between them of over 0.2 eV (0.87 on average) were 58% off, and 86% had the right sign. So rev-vdW-DF2 missed our pass mark (0.2 eV and 25%, with differences under 50% off and 85% right in sign). RPBE met it. Trends between faces are barely tested. No measured case had a halogen, a precursor or a large ligand, or was on Mo or a silicide.", "That check is of clean faces. Among spectators only two values were checked, water's binding among O on Ru and CO's barrier to burning among O on Rh (with 0.44 of a layer, against the measured 0.5), and the mean absolute error was 0.18 eV (20% of the mean size) in rev-vdW-DF2, 0.33 (37%) in r²SCAN+rVV10, 0.18 (21%) in optB88-vdW and 0.27 (30%) in RPBE. These are too few for a pass.", "A lower arrangement may exist. A fragment that is no step's reactant has seldom had such a start.", "Of 161 random states and tops on covered faces, a search twice as long from another seed found one lower by over 0.1 eV for 29 (18%), by 1.12 eV at most, and only a higher one for 25. It found one for 1 of the 2 that had none.", "In 14 random cases with no spin in the narrower cells, VASP's r²SCAN+rVV10 gave the saddles' heights over their two ends within 0.008 eV of this program's on average (1.0% of their mean size), and 0.04 eV at worst."], "outcome": "The top is a saddle that was converged on DFT's forces, with a negative curvature along its mode. DFT relaxations from its two sides gave the structures before and after it. Those could stop at 0.05 eV/Å, so either may be a shelf and no true minimum.", "top_above_the_reactants_eV": {"covered": {"rev-vdW-DF2": 0.33, "r²SCAN+rVV10": 0.32, "optB88-vdW": 0.42, "RPBE": 0.56, "range": "0.24 eV, 59% of their mean size (0.10 eV without RPBE)"}, "clean": {"rev-vdW-DF2": 0.2, "r²SCAN+rVV10": 0.16, "optB88-vdW": 0.19, "RPBE": 0.37}}, "top_above_the_free_molecule_eV": {"covered": {"rev-vdW-DF2": -0.5, "r²SCAN+rVV10": -0.69, "optB88-vdW": -0.5, "RPBE": 0.72, "range": "1.41 eV, 234% of their mean size (0.19 eV without RPBE)", "signs": "differ, but only by RPBE's"}, "clean": {"rev-vdW-DF2": -0.4, "r²SCAN+rVV10": -0.63, "optB88-vdW": -0.38, "RPBE": 0.59}}, "top_above_the_products_eV": {"covered": {"rev-vdW-DF2": 2.1, "r²SCAN+rVV10": 2.2, "optB88-vdW": 2.07, "RPBE": 2.15, "range": "0.13 eV, 6% of their mean size (0.13 eV without RPBE)"}, "clean": {"rev-vdW-DF2": 2.1, "r²SCAN+rVV10": 2.21, "optB88-vdW": 2.06, "RPBE": 2.11}}, "reaction_energy_eV": {"covered": {"rev-vdW-DF2": -1.77, "r²SCAN+rVV10": -1.87, "optB88-vdW": -1.65, "RPBE": -1.59, "range": "0.28 eV, 16% of their mean size (0.22 eV without RPBE)", "signs": "agree"}, "clean": {"rev-vdW-DF2": -1.91, "r²SCAN+rVV10": -2.05, "optB88-vdW": -1.86, "RPBE": -1.74}}, "rise_of_the_top_from_the_clean_face_eV": {"rev-vdW-DF2": -0.1, "r²SCAN+rVV10": -0.06, "optB88-vdW": -0.13, "RPBE": 0.13, "range": "0.26 eV, 248% of their mean size (0.07 eV without RPBE)", "signs": "differ, but only by RPBE's"}, "entrance": "PET-MAD pressed the molecule through the layer onto the slab and lifted it off in several ways, and DFT relaxed only the highest point of the lowest one or two, with the height of its centre held and springs that keep its bonds from stretching far, which can raise it. A point whose layer then moved by over 0.8 Å is passed over, so the easiest way in may be lower. It lay 4.5 Å from the slab, and at -0.14 eV against the free molecule in rev-vdW-DF2. So no clear barrier over the gas was seen, but the potential may hide one further in. The layer moved by up to 0.3 Å in that relaxation, so a point further in may lie higher.", "rates": {"about": "By transition-state theory, at kT/h over the highest in free energy of the top and the two sides, with no tunnelling, diffusion or count of equivalent paths. Where two fragments meet, a constant is per site, and is to be multiplied by both coverages. The adsorbate's atoms vibrate harmonically on a rigid slab, with imaginary modes and those under 50 cm⁻¹ raised to that, which understates the entropy of what is loosely bound. They leave out the layer's own vibrations and the entropy of its arrangements.", "°C": [200, 300, 400], "forward": {"rev-vdW-DF2_zero_point_change_to_the_top_eV": -0.04, "rev-vdW-DF2_prefactor_over_the_top_at_300_°C_per_s": "2.5e+12", "log10_rate_constant_per_s": {"rev-vdW-DF2": [9.3, 9.9, 10.3], "r²SCAN+rVV10": [9.4, 9.9, 10.3], "optB88-vdW": [8.4, 9.1, 9.6], "RPBE": [6.8, 7.8, 8.5], "range": [2.6, 2.1, 1.8], "range_without_RPBE": [1.0, 0.8, 0.7]}}, "backward": {"rev-vdW-DF2_zero_point_change_to_the_top_eV": -0.04, "rev-vdW-DF2_prefactor_over_the_top_at_300_°C_per_s": "7.1e+12", "log10_rate_constant_per_s": {"rev-vdW-DF2": [-9.1, -5.3, -2.5], "r²SCAN+rVV10": [-10.2, -6.1, -3.3], "optB88-vdW": [-8.8, -5.0, -2.3], "RPBE": [-9.7, -5.7, -3.0], "range": [1.4, 1.1, 1.0], "range_without_RPBE": [1.4, 1.1, 1.0]}}, "from_the_gas": {"about": "Of an ideal gas that is trapped at every collision, and then either leaves or takes this step, on 15 sites a nm². It assumes a free way to where the path begins, which may be a ready hole in the layer, so the real chance may be orders of magnitude lower.", "collisions_per_site_and_s_at_10_Pa": [12000.0, 11000.0, 10000.0], "log10_chance_per_collision_if_the_way_in_is_free": {"rev-vdW-DF2": [0.0, -0.1, -0.2], "r²SCAN+rVV10": [0.0, 0.0, 0.0], "optB88-vdW": [0.0, -0.1, -0.2], "RPBE": [-11.3, -9.9, -9.0], "range": [11.3, 9.9, 9.0], "range_without_RPBE": [0.0, 0.1, 0.2]}}}, "in_rev-vdW-DF2": {"apart": {"N2O*": "N to 1 Rh; O to 1 Rh", "N*": "N to 3 Rh", "NO*": "N to 3 Rh"}, "along_the_path": {"before": {"eV_against_the_top_on_the_structures_mesh": -0.13, "parting_N1–N2_Å": 1.36, "bonded": "N to 3 Rh; N to 1 Rh; O to 1 Rh"}, "top": {"eV_against_the_top_on_the_structures_mesh": 0.0, "parting_N1–N2_Å": 1.67, "bonded": "N to 3 Rh; N to 1 Rh; O to 1 Rh"}, "after": {"eV_against_the_top_on_the_structures_mesh": -1.11, "parting_N1–N2_Å": 2.97, "bonded": "N to 3 Rh; N to 2 Rh; O to 1 Rh"}}, "at_the_top": {"bonds_to_the_slab_Å": {"N1–Rh(s)": [1.92, 1.99, 2.02], "N2–Rh(s)": [2.1], "O3–Rh(s)": [2.17]}, "own_bonds_Å": {"N1–N2": 1.67, "N2–O3": 1.27}, "bader_charge_e": -1.03, "bader_charges_e": {"N1": -0.59, "N2": 0.09, "O3": -0.54}, "work_function_eV": {"the_layer_alone": 3.85, "with_it": 4.08}, "wavenumbers_cm-1": "310i 172 206 280 379 444 492 622 1123", "to_the_nearest_spectators_Å": ["O3–H(l) 2.44", "N2–H(l) 2.92", "N1–H(l) 3.69"], "structure_Å": "N1 0.00 0.00 1.02; N2 -1.41 -0.28 1.86; O3 -2.11 0.78 1.89; Rh(s) -1.37 -0.94 -0.14; Rh(s) 1.38 -0.91 -0.09; Rh(s) 0.05 1.51 -0.18; Rh(s) -2.67 1.39 -0.11; H(l) -4.23 -0.15 2.67; H(l) -1.21 -3.16 2.31; H(l) 1.26 -3.20 2.37"}}, "notes": ["Some of the clean face's values are from a cell of another width.", "In RPBE the reactant lies above the free molecule at this structure, so barriers and rates from that state mean little there."], "run_times": ["a search for a fragment's layers with the learned potential PET-MAD (191 atoms): 3,828 s on 16 vCPUs (AMD EPYC).", "anneals by molecular dynamics, and relaxations with a learned potential, and not DFT (139 atoms): 109 s on one shared H100.", "relaxations with a learned potential, and not DFT (139 atoms): 2 s on one shared H100.", "rev-vdW-DF2 relaxation of a slab in our DFT code, 5 runs (139 atoms): 236 to 433 s each on 16 vCPUs (AMD EPYC, Intel Xeon).", "a run of our DFT code that needed more memory (139 atoms): 1,418 s on 16 vCPUs (AMD EPYC).", "rev-vdW-DF2 single point on a slab in our DFT code, with a search for lower electronic states (139 atoms): 635 s on 32 vCPUs (AMD EPYC).", "a search for a fragment's poses with the learned potential PET-MAD (103 atoms): 685 s on 16 vCPUs (AMD EPYC).", "a search for a step's saddles with the learned potential PET-MAD, 2 runs (103 to 142 atoms): 865 to 1,071 s each on 16 vCPUs (AMD EPYC).", "a search for a fragment's poses among spectators with the learned potential PET-MAD (142 atoms): 1,117 s on 16 vCPUs (Intel Xeon).", "rev-vdW-DF2 search for a saddle and its ends in our DFT code, with the learned potential PET-MAD choosing the steps (142 atoms): 2,066 s on 16 vCPUs (Intel Xeon).", "rev-vdW-DF2 single point on a slab in our DFT code, with a search for lower electronic states, 3 runs (139 to 142 atoms): 92 to 1,276 s each on 16 vCPUs (AMD EPYC, Intel Xeon).", "r²SCAN+rVV10 single point on a slab in our DFT code, with a search for lower electronic states, 2 runs (139 to 142 atoms): 449 to 1,041 s each on 16 vCPUs (AMD EPYC, Intel Xeon).", "optB88-vdW single point on a slab in our DFT code, with a search for lower electronic states, 2 runs (139 to 142 atoms): 203 to 456 s each on 16 vCPUs (Intel Xeon).", "RPBE single point on a slab in our DFT code, with a search for lower electronic states, 2 runs (139 to 142 atoms): 117 to 146 s each on 16 vCPUs (AMD EPYC, Intel Xeon).", "rev-vdW-DF2 force constants of an adsorbate by finite differences in our DFT code (142 atoms): 834 s on 16 vCPUs (Intel Xeon)."]}